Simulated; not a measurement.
{"formula": "Tl2U3HfO12", "space_group": "R-3m", "property": "Bader charges", "method": {"name": "r²SCAN, with Bader's analysis of the density", "program": "our DFT code", "known_error": "In our tests on over 100 crystals, our DFT code's and VASP's mean charges of an element differed by 0.01 e in the median, and by about 0.3 e at most, in perchlorates, where our DFT code's match a calculation with all the electrons."}, "notes": ["A Bader charge is not an oxidation state: in a salt it's usually smaller, and in an alloy it also counts how the atoms share the space.", "Our own script averages the atoms' charges, and gives any maximum of the density on a bond between two like atoms of a non-metal or metalloid to those atoms.", "The values leave out spin–orbit coupling.", "The remaining notes are on the crystal's structure and ground state.", "Where empty 5f levels set the gap, that in r²SCAN can be far narrower than a hybrid functional's, and we haven't tested it against measurement.", "With spin–orbit coupling a gap in r²SCAN is usually too narrow, so it needn't be nearer the real one than the gap without."], "values": {"mean_charges_e": {"Tl": 0.84, "U": 3.04, "Hf": 2.77, "O": -1.13}, "mean_basin_volumes_Å3": {"Tl": 37.5, "U": 14.3, "Hf": 10.1, "O": 16.7}}, "structure": {"cell": {"a": 7.957, "c": 18.534}, "sites": [["Tl", "6c", 0, 0, 0.3277], ["U", "9d", 0.5, 0, 0.5], ["Hf", "3a", 0, 0, 0], ["O", "18h", 0.121, 0.879, 0.1944], ["O", "18h", 0.1241, 0.8759, 0.9366]], "relaxed_in": "r²SCAN", "starting_structure": "a calculated one from the Alexandria database"}, "ground_state": {"method": "r²SCAN", "program": "our DFT code", "energy_above_hull_meV_per_atom": 55, "magnetic_order": "none"}, "notes_on_the_results": {"notes": ["The basins leave out 3% of the cell, where the density is under 0.001 electrons per bohr³."]}, "run_times": {"this_property": ["Our DFT code, r²SCAN single point with Bader charges (18 atoms, 5×5×5 k-mesh): 91 s on 4 vCPUs (Intel Xeon)."]}}